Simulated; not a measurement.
{"formula": "K4P2O6·4H2O", "space_group": "Cc", "property": "band gap", "method": {"name": "HSE06, without phonons or spin–orbit coupling, but for the values that name the coupling", "program": "dft"}, "notes": ["Coordinates of k are in the reciprocal axes of the conventional cell."], "values": {"band_gap_eV": 6.01, "gap_type": "indirect", "valence_top_at": "zone-boundary point k = (0.5, 0.5, −0.5)", "conduction_bottom_at": "Γ", "least_direct_gap_eV": 6.14, "least_direct_gap_at": "Γ", "band_gap_with_spin_orbit_eV": 6.01}, "structure": {"cell": {"a": 8.094, "b": 12.28, "c": 11.721, "beta": 92.13}, "sites": [["K", "4a", 0, 0.0326, 0], ["K", "4a", 0.0088, 0.3752, 0.0642], ["K", "4a", 0.2375, 0.387, 0.7418], ["K", "4a", 0.3688, 0.1938, 0.0368], ["H", "4a", 0.0543, 0.4633, 0.4099], ["H", "4a", 0.1242, 0.1734, 0.8315], ["H", "4a", 0.1442, 0.1961, 0.5091], ["H", "4a", 0.1813, 0.1608, 0.6365], ["H", "4a", 0.196, 0.3801, 0.3917], ["H", "4a", 0.3045, 0.3535, 0.219], ["H", "4a", 0.4577, 0.4213, 0.1933], ["H", "4a", 0.4697, 0.2583, 0.3596], ["P", "4a", 0.1419, 0.1703, 0.2897], ["P", "4a", 0.2857, 0.0194, 0.2854], ["O", "4a", 0.0162, 0.1592, 0.3838], ["O", "4a", 0.0637, 0.182, 0.1699], ["O", "4a", 0.0874, 0.2316, 0.8831], ["O", "4a", 0.1593, 0.0676, 0.7408], ["O", "4a", 0.1729, 0.4507, 0.4276], ["O", "4a", 0.1922, 0.2215, 0.5824], ["O", "4a", 0.2651, 0.2638, 0.3185], ["O", "4a", 0.3444, 0.0089, 0.9079], ["O", "4a", 0.3446, 0.4072, 0.1628], ["O", "4a", 0.4248, 0.0369, 0.2037]], "relaxed_in": "r²SCAN", "starting_structure": "a measured one from the Crystallography Open Database"}, "ground_state": {"method": "r²SCAN", "program": "dft", "energy_above_hull_meV_per_atom": 37, "band_gap_eV": 5.09, "magnetic_order": "none"}, "notes_on_the_results": {"notes": ["Spin–orbit coupling doesn't change the gap in r²SCAN on this structure, and so is taken not to change HSE06's."], "on_the_method": {"known_error": "In our tests on 19 crystals other than halides to which it gave over 6 eV, HSE06 missed the measured gap, mostly an edge of absorption, by 0.65 eV on average, and was usually too narrow."}}, "run_times": {"this_property": ["HSE06 single point with band energies (48 atoms, 12 k-points, bands at 3 k-points): 53 s on 16 vCPUs (AMD EPYC).", "r²SCAN+SOC single point with band energies (48 atoms, 18 k-points, with a search for the band edges over many further k-points): 2.3 min on 16 vCPUs (AMD EPYC).", "Together these used 51 vCPU-minutes.", "Of these, the runs added for a study of the band edges with spin–orbit coupling (methods run: r²SCAN+SOC) used 37 vCPU-minutes.", "A calculation may also rest on runs that weren't added for it."]}}